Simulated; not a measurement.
{"material": "Ag(001) on N-ended TaN(0001) (tungsten carbide structure)", "family": "metal films on conducting carbides and nitrides", "design": {"metal": "Ag(001)", "substrate": "theta-TaN(0001):N"}, "interface": "Ag(001) on N-ended TaN(0001) (tungsten carbide structure)", "metal_structure": "fcc", "model": "A clean film on a clean face, at 0 K. It is strained to a common cell with at least six of its atoms to a layer, and never to a smaller one or a multiple of that, even where the two lattices match, so it usually meets the face at many different sites. The work of adhesion is the work to part them, or twice the metal's surface energy if that is less. The contact angle follows from it by the Young–Dupré equation.", "method": "r²SCAN+rVV10 with PAW at 450 eV, in the DFT code. The learned potential PET-MAD searched for the face's reconstruction and the film's placing, and DFT relaxed the lowest that it found, with the ceramic's lower half held and the film's outer layers rigid. There is no dipole correction. Each material's crystal and surface energy, and an insulator's band edges, were calculated once beforehand, and aren't among this design's timed runs.", "check_against_measurements": {"summary": "The work of adhesion was compared with published wetting, mostly read at second hand (Samsonov 1980, Xiao 1996, Nicholas 1998, Frage 2002, and others). Nearly all is of liquid drops, whose works were divided by 0.78, the median ratio of the liquids' measured tensions to the calculated surface energies. Only six pairs on these crystals were scored, too few for a verdict. Changes between Ag, Cu, Co and Ni on TiN were 0.89 J/m² off, against 1.68 for predicting none. The one change of substrate was 2.7 J/m² off, against a single doubtful angle for Co on ZrN, so the least change is supported only for a change of metal. On TiN and TiC, Ag, Cu, Co and Sn came out 0.5 to 1.2 J/m² too high. Pairs that reacted in the laboratory or were disputed were left out, though some are allowed here, such as Co on TiC. The angle was not scored, and the height is unchecked. Those six are all on the rock salt structure. Two that were found later, Cu on Mo₂C and Ag on Ti₂SnC, were missed by 0.1 and 0.2 J/m². The second was calculated to wet fully, so its value is just twice silver's surface energy. The other structures are unchecked, as are films of Sb, Bi and compounds.", "properties": {"work of adhesion": {"bar": "missed, with an error in a change of 1.30 J/m² where at most 0.45 was allowed, on 4 independent changes where 8 were needed", "least_change_taken_as_resolved": "1.5 J/m²"}}}, "warnings": ["This face's ending names its highest atoms, or an ionic crystal's highest cation, which needn't make up its whole outer plane."], "work_of_adhesion_J_per_m2": 1.88, "work_to_part_J_per_m2": 1.88, "work_to_part_before_sides_relax_J_per_m2": 2.17, "work_to_part_by_PET_MAD_J_per_m2": 1.23, "given_back_as_sides_relax_J_per_m2": {"film": 0.01, "ceramic": 0.27}, "contact_angle_degrees": 63, "metal_surface_energy_J_per_m2": 1.29, "ceramic_surface_energy_mean_of_both_faces_J_per_m2": 4.51, "first_layer_above_highest_ceramic_atom_angstrom": 2.0, "first_layer_to_nearest_ceramic_atom": {"Ag–Ta": {"least_angstrom": 3.09, "mean_angstrom": 3.31, "film_atoms": 11, "film_atoms_near_the_least": 9, "near_means_within_angstrom": 0.35}, "Ag–N": {"least_angstrom": 2.16, "mean_angstrom": 2.28, "film_atoms": 11, "film_atoms_near_the_least": 11, "near_means_within_angstrom": 0.35}}, "in_the_top_angstrom_of_a_cell_of_the_bare_face": "1 N", "area_angstrom2": 89.2, "film_principal_strains": [0.0167, -0.0395], "angle_as_laid_between_film_shortest_in_plane_bond_and_face_shortest_repeat_degrees": 13.9, "k_mesh": [3, 3, 1], "crystals": ["TaN is indexed in P-6m2, with a = 2.930 Å, c = 2.880 Å, as DFT relaxed it. It started from the Crystallography Open Database's entry 1538016, which PET-MAD relaxed first."], "structure_relaxed_by_PET_MAD": {"cell_angstrom": [[-4.395, -7.612, 0.0], [10.254, -2.537, 0.0], [0.0, 0.0, 26.213]], "elements": ["Ta", "Ta", "Ta", "Ta", "Ta", "Ta", "Ta", "Ta", "Ta", "Ta", "Ta", "Ta", "N", "N", "N", "N", "N", "N", "N", "N", "N", "N", "N", "N", "Ta", "Ta", "Ta", "Ta", "Ta", "Ta", "Ta", "Ta", "Ta", "Ta", "Ta", "Ta", "N", "N", "N", "N", "N", "N", "N", "N", "N", "N", "N", "N", "Ta", "Ta", "Ta", "Ta", "Ta", "Ta", "Ta", "Ta", "Ta", "Ta", "Ta", "Ta", "N", "N", "N", "N", "N", "N", "N", "N", "N", "N", "N", "N", "Ag", "Ag", "Ag", "Ag", "Ag", "Ag", "Ag", "Ag", "Ag", "Ag", "Ag", "Ag", "Ag", "Ag", "Ag", "Ag", "Ag", "Ag", "Ag", "Ag", "Ag", "Ag", "Ag", "Ag", "Ag", "Ag", "Ag", "Ag", "Ag", "Ag", "Ag", "Ag", "Ag", "Ag", "Ag", "Ag", "Ag", "Ag", "Ag", "Ag", "Ag", "Ag", "Ag", "Ag"], "positions_angstrom": [[4.399, -7.615, 5.5], [1.469, -7.615, 5.5], [-1.46, -7.615, 5.5], [5.864, -5.078, 5.5], [2.934, -5.078, 5.5], [0.004, -5.078, 5.5], [-2.925, -5.078, 5.5], [7.329, -2.54, 5.5], [4.399, -2.54, 5.5], [1.469, -2.54, 5.5], [-1.46, -2.54, 5.5], [0.004, -0.003, 5.5], [1.464, -5.92, 6.962], [-1.465, -5.92, 6.962], [5.859, -8.457, 6.962], [2.929, -3.382, 6.962], [-0.0, -3.382, 6.962], [7.324, -5.92, 6.962], [4.394, -5.92, 6.962], [-0.0, -8.457, 6.962], [1.464, -0.845, 6.962], [8.789, -3.382, 6.962], [5.859, -3.382, 6.962], [2.929, -8.457, 6.962], [4.395, -7.612, 8.377], [1.465, -7.612, 8.377], [-1.465, -7.612, 8.377], [5.86, -5.075, 8.377], [2.93, -5.075, 8.377], [-0.0, -5.075, 8.377], [-2.93, -5.075, 8.377], [7.325, -2.537, 8.377], [4.395, -2.537, 8.377], [1.465, -2.537, 8.377], [-1.465, -2.537, 8.377], [0.0, 0.0, 8.377], [1.467, -5.918, 9.774], [-1.467, -5.919, 9.776], [5.86, -8.455, 9.782], [2.929, -3.383, 9.782], [-0.0, -3.38, 9.772], [7.323, -5.919, 9.781], [4.394, -5.918, 9.783], [-0.0, -8.456, 9.775], [1.465, -0.844, 9.78], [8.788, -3.381, 9.778], [5.86, -3.382, 9.78], [2.93, -8.457, 9.78], [4.4, -7.607, 11.296], [1.472, -7.607, 11.29], [-1.469, -7.605, 11.293], [5.856, -5.065, 11.299], [2.938, -5.07, 11.298], [0.001, -5.072, 11.283], [-2.937, -5.069, 11.298], [7.327, -2.533, 11.297], [4.397, -2.526, 11.294], [1.468, -2.534, 11.292], [-1.469, -2.533, 11.288], [-4.395, -7.609, 11.29], [1.466, -5.918, 12.426], [-1.458, -5.916, 12.433], [5.863, -8.458, 12.466], [2.943, -3.371, 12.449], [0.002, -3.376, 12.411], [7.326, -5.911, 12.449], [4.404, -5.924, 12.462], [0.006, -8.451, 12.434], [1.469, -0.834, 12.446], [8.796, -3.373, 12.438], [5.861, -3.373, 12.456], [2.933, -8.451, 12.452], [6.017, -9.81, 14.414], [-2.244, -9.352, 14.44], [-0.098, -7.491, 14.454], [1.925, -9.583, 14.406], [3.906, -11.678, 14.486], [5.889, -13.74, 14.562], [-0.237, -11.39, 14.418], [1.746, -13.457, 14.423], [8.129, -7.94, 14.482], [-2.354, -13.241, 14.513], [4.045, -7.698, 14.402], [6.086, -7.839, 16.525], [8.087, -9.922, 16.538], [-0.031, -5.559, 16.564], [1.985, -7.628, 16.53], [3.965, -9.675, 16.533], [5.96, -11.742, 16.562], [-0.158, -9.449, 16.531], [1.824, -11.514, 16.529], [3.81, -13.604, 16.563], [-2.279, -11.289, 16.562], [-0.283, -13.371, 16.524], [6.032, -9.799, 18.675], [-2.225, -9.338, 18.675], [-0.094, -7.492, 18.675], [1.903, -9.568, 18.675], [3.901, -11.644, 18.675], [5.898, -13.72, 18.675], [-0.228, -11.413, 18.675], [1.77, -13.489, 18.675], [8.162, -7.954, 18.675], [-2.358, -13.259, 18.675], [4.034, -7.723, 18.675], [6.098, -7.838, 20.713], [8.096, -9.914, 20.713], [-0.028, -5.532, 20.713], [1.97, -7.608, 20.713], [3.967, -9.683, 20.713], [5.965, -11.759, 20.713], [-0.161, -9.453, 20.713], [1.836, -11.529, 20.713], [3.834, -13.605, 20.713], [-2.292, -11.298, 20.713], [-0.294, -13.374, 20.713]]}, "structure_relaxed_by_DFT": {"cell_angstrom": [[-4.395, -7.612, 0.0], [10.254, -2.537, 0.0], [0.0, 0.0, 26.213]], "elements": ["Ta", "Ta", "Ta", "Ta", "Ta", "Ta", "Ta", "Ta", "Ta", "Ta", "Ta", "Ta", "N", "N", "N", "N", "N", "N", "N", "N", "N", "N", "N", "N", "Ta", "Ta", "Ta", "Ta", "Ta", "Ta", "Ta", "Ta", "Ta", "Ta", "Ta", "Ta", "N", "N", "N", "N", "N", "N", "N", "N", "N", "N", "N", "N", "Ta", "Ta", "Ta", "Ta", "Ta", "Ta", "Ta", "Ta", "Ta", "Ta", "Ta", "Ta", "N", "N", "N", "N", "N", "N", "N", "N", "N", "N", "N", "N", "Ag", "Ag", "Ag", "Ag", "Ag", "Ag", "Ag", "Ag", "Ag", "Ag", "Ag", "Ag", "Ag", "Ag", "Ag", "Ag", "Ag", "Ag", "Ag", "Ag", "Ag", "Ag", "Ag", "Ag", "Ag", "Ag", "Ag", "Ag", "Ag", "Ag", "Ag", "Ag", "Ag", "Ag", "Ag", "Ag", "Ag", "Ag", "Ag", "Ag", "Ag", "Ag", "Ag", "Ag"], "positions_angstrom": [[4.399, -7.615, 5.5], [1.469, -7.615, 5.5], [-1.46, -7.615, 5.5], [5.864, -5.078, 5.5], [2.934, -5.078, 5.5], [0.004, -5.078, 5.5], [-2.925, -5.078, 5.5], [7.329, -2.54, 5.5], [4.399, -2.54, 5.5], [1.469, -2.54, 5.5], [-1.46, -2.54, 5.5], [0.004, -0.003, 5.5], [1.464, -5.92, 6.962], [-1.465, -5.92, 6.962], [5.859, -8.457, 6.962], [2.929, -3.382, 6.962], [-0.0, -3.382, 6.962], [7.324, -5.92, 6.962], [4.394, -5.92, 6.962], [-0.0, -8.457, 6.962], [1.464, -0.845, 6.962], [8.789, -3.382, 6.962], [5.859, -3.382, 6.962], [2.929, -8.457, 6.962], [4.395, -7.612, 8.377], [1.465, -7.612, 8.377], [-1.465, -7.612, 8.377], [5.86, -5.075, 8.377], [2.93, -5.075, 8.377], [0.0, -5.075, 8.377], [-2.93, -5.075, 8.377], [7.325, -2.537, 8.377], [4.395, -2.537, 8.377], [1.465, -2.537, 8.377], [-1.465, -2.537, 8.377], [0.0, 0.0, 8.377], [1.469, -5.92, 9.773], [-1.466, -5.921, 9.775], [5.861, -8.457, 9.778], [2.929, -3.385, 9.776], [0.001, -3.381, 9.773], [7.324, -5.921, 9.777], [4.396, -5.921, 9.777], [0.0, -8.46, 9.772], [1.464, -0.847, 9.777], [8.788, -3.381, 9.775], [5.861, -3.386, 9.774], [2.932, -8.458, 9.777], [4.402, -7.608, 11.303], [1.479, -7.613, 11.296], [-1.469, -7.615, 11.304], [5.853, -5.06, 11.306], [2.94, -5.068, 11.311], [0.001, -5.079, 11.291], [-2.942, -5.071, 11.314], [7.328, -2.536, 11.306], [4.395, -2.532, 11.296], [1.461, -2.543, 11.305], [-1.474, -2.54, 11.301], [-4.398, -7.621, 11.298], [1.452, -5.91, 12.426], [-1.461, -5.913, 12.432], [5.846, -8.488, 12.455], [2.939, -3.362, 12.444], [-0.013, -3.378, 12.42], [7.306, -5.927, 12.448], [4.391, -5.947, 12.451], [0.005, -8.434, 12.423], [1.47, -0.834, 12.449], [8.772, -3.383, 12.44], [5.839, -3.372, 12.443], [2.907, -8.456, 12.458], [6.021, -9.804, 14.386], [-2.291, -9.349, 14.45], [-0.104, -7.536, 14.473], [1.977, -9.626, 14.4], [3.957, -11.696, 14.498], [5.894, -13.755, 14.57], [-0.268, -11.346, 14.427], [1.749, -13.412, 14.413], [8.136, -7.936, 14.481], [-2.362, -13.252, 14.515], [4.06, -7.696, 14.374], [6.08, -7.826, 16.477], [8.075, -9.914, 16.503], [-0.03, -5.573, 16.537], [1.995, -7.641, 16.49], [3.981, -9.669, 16.49], [5.962, -11.741, 16.538], [-0.16, -9.452, 16.512], [1.83, -11.511, 16.504], [3.811, -13.61, 16.539], [-2.284, -11.295, 16.537], [-0.285, -13.367, 16.487], [6.03, -9.801, 18.604], [-2.227, -9.34, 18.604], [-0.096, -7.494, 18.604], [1.901, -9.57, 18.604], [3.899, -11.646, 18.604], [5.896, -13.722, 18.604], [-0.23, -11.416, 18.604], [1.768, -13.492, 18.604], [8.16, -7.956, 18.604], [-2.36, -13.261, 18.604], [4.032, -7.725, 18.604], [6.096, -7.84, 20.642], [8.094, -9.916, 20.642], [-0.03, -5.534, 20.642], [1.968, -7.61, 20.642], [3.965, -9.686, 20.642], [5.963, -11.762, 20.642], [-0.163, -9.455, 20.642], [1.835, -11.531, 20.642], [3.832, -13.607, 20.642], [-2.294, -11.3, 20.642], [-0.296, -13.376, 20.642]]}, "run_times": ["search of a film's placings with PET-MAD (116 atoms): 47 s on 16 vCPUs (AMD EPYC).", "r²SCAN+rVV10 relaxation of a slab, 5 runs (44 to 116 atoms): 34 to 373 s each on 16 vCPUs (AMD EPYC, Intel Xeon)."]}